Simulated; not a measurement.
{"formula": "Sr2TiO4", "space_group": "I4/mmm", "property": "electric field gradients and quadrupole couplings", "method": {"name": "r²SCAN", "program": "dft", "known_error": "In our tests on 74 crystals, 83 quadrupole couplings of various elements lay typically 10% from the measured ones, and within 25% four times in five, though small ones can be far off."}, "notes": ["The gradients are for atoms at rest. Vzz is the tensor's principal value of largest size. A coupling is the size of eQVzz/h, for the isotope's tabulated quadrupole moment Q (Stone, IAEA, INDC(NDS)-0833, 2021). A site's number counts its element's sites in the structure's order.", "The remaining notes are on the crystal's structure and ground state.", "The gap in r²SCAN is typically 20 to 30% too narrow, by our tests."], "caution": "The crystal's structure or ground state is in some doubt; see the notes after the results.", "structure": {"cell": {"a": 3.889, "c": 12.586}, "sites": [["Sr", "4e", 0, 0, 0.3547], ["Ti", "2a", 0, 0, 0], ["O", "4c", 0, 0.5, 0], ["O", "4e", 0, 0, 0.1578]], "relaxed_in": "r²SCAN", "starting_structure": "a measured one from the Crystallography Open Database"}, "values": {"sites": {"Sr": {"Vzz_1e21_V_per_m2": -3.94, "asymmetry": 0.0, "isotope": "87Sr", "quadrupole_coupling_size_MHz": 29.1, "highest_NQR_line_MHz": 4.85}, "Ti": {"Vzz_1e21_V_per_m2": -0.41, "asymmetry": 0.0, "Vzz_axis": "along c (towards a neighbouring O)", "isotope": "49Ti", "quadrupole_coupling_size_MHz": 2.46, "highest_NQR_line_MHz": 0.526}, "O1": {"Vzz_1e21_V_per_m2": 1.39, "asymmetry": 0.75, "isotope": "17O", "quadrupole_coupling_size_MHz": 0.859, "highest_NQR_line_MHz": 0.237}, "O2": {"Vzz_1e21_V_per_m2": -0.39, "asymmetry": 0.0, "isotope": "17O", "quadrupole_coupling_size_MHz": 0.243, "highest_NQR_line_MHz": 0.073}}}, "ground_state": {"method": "r²SCAN", "program": "dft", "energy_above_hull_meV_per_atom": 0, "magnetic_order": "none"}, "notes_on_the_results": {"notes": ["The remaining notes are on the crystal's structure and ground state.", "Learned potentials relaxed some other structures of this formula and put them higher, and DFT didn't calculate them, so one may still be lower."]}, "run_times": {"this_property": ["r²SCAN single point with electric field gradients (7 atoms, 400 k-points): 4 s on 4 vCPUs (AMD EPYC)."]}}